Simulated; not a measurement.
{"formula": "Cs2NaLiTe2", "space_group": "Ibam", "property": "band gap", "method": {"name": "HSE06, without phonons or spin–orbit coupling, but for the values that name the coupling", "program": "our DFT code", "known_error": "In our tests on 150 semiconductors to which it gave 1 to 4 eV, HSE06 missed the measured gap by 0.3 eV on average, and was up to about 1 eV too narrow in ionic ones."}, "notes": ["The change that spin–orbit coupling makes to the gap is from HSE06 made self-consistent with it.", "In our tests on 16 gaps under 4 eV, HSE06 with the coupling was 0.2 eV narrower than measured on average, and it can be 1 eV narrower in an ionic crystal.", "Coordinates of k are in the reciprocal axes of the conventional cell."], "values": {"band_gap_eV": 3.02, "gap_type": "indirect", "valence_top_at": "zone-boundary point k = (0, 1, 0)", "conduction_bottom_at": "Γ", "least_direct_gap_eV": 3.11, "least_direct_gap_at": "Γ", "band_gap_with_spin_orbit_eV": 2.74, "least_direct_gap_with_spin_orbit_eV": 2.85}, "structure": {"cell": {"a": 7.324, "b": 16.633, "c": 7.291}, "sites": [["Cs", "8j", 0.2448, 0.1715, 0], ["Na", "4a", 0, 0, 0.25], ["Li", "4b", 0.5, 0, 0.25], ["Te", "8j", 0.2312, 0.4065, 0]], "relaxed_in": "r²SCAN+rVV10", "starting_structure": "a calculated one from the Alexandria database"}, "ground_state": {"method": "r²SCAN+rVV10", "program": "our DFT code", "energy_above_hull_meV_per_atom": 6, "band_gap_eV": 2.67, "band_gap_with_spin_orbit_eV": 2.42, "magnetic_order": "none"}, "repeats": [{"of": "relaxation and ground state", "report": ["VASP relaxed Cs₂NaLiTe₂ again in r²SCAN+rVV10, from our DFT code's structure but with its own starting spins, with VASP's own PAW files and energies of the elements. Our DFT code's values are in brackets.", "It has space group Ibam, with a = 7.328 Å (7.324 Å), b = 16.648 Å (16.633 Å), c = 7.298 Å (7.291 Å), and no atom shifted by more than 0.004 Å within the cell.", "Formation energy: −1.253 eV per atom (−1.250).", "Volume: 37.09 Å³ per atom (37.01).", "Gap in HSE06: 2.99 eV (3.02).", "Gap in r²SCAN+rVV10: 2.67 eV (2.67).", "For the gap, VASP ran HSE06 on a coarse k-mesh. Its gap is corrected by the change in our DFT code's from that mesh to the ground state's, which is under 0.01 eV."], "run_times": {"this_calculation": ["The learned potential PET-OMat, finite-difference Hessian to precondition DFT's relaxation, 2 runs (12 atoms): 12 to 13 s each on 4 vCPUs (AMD EPYC).", "Our DFT code, HSE06 single point with band energies (12 atoms, 9 k-points, bands at 2 k-points): 16 s on 16 vCPUs (Intel Xeon)."]}}], "run_times": {"this_property": ["Our DFT code, HSE06 single point with band energies, 2 runs (12 atoms): 12 s (9 k-points, bands at 1 k-point) and 37 s (32 k-points, bands at 4 k-points) on 16 vCPUs (Intel Xeon).", "Our DFT code, HSE06+SOC single point with band energies (12 atoms, 9 k-points, bands at 1 k-point): 50 s on 16 vCPUs (Intel Xeon).", "Together these used 26 vCPU-minutes."]}}